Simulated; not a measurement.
{"formula": "Nb5Ir", "space_group": "Cmmm", "property": "orbital make-up of the electronic states", "method": {"name": "r²SCAN, with Löwdin's projections of the states", "program": "our DFT code", "known_error": "In our tests on 61 crystals, our DFT code and VASP agreed within 0.05 eV on a centre and 1 point on a share nine times in ten, but another choice of orbitals often changes a share by 10 to 60% of itself, and typically moves a centre by 0.1 eV, or by 0.3 for an early metal's d and 0.7 for a metal's p."}, "notes": ["Our DFT code projects the states on free atoms' orbitals, made orthogonal by Löwdin's method, and our own script averages over energy, so counts and shares are approximate.", "A shell's centre is the mean energy of the middle 80% of its filled states, over all its element's atoms, and its marks are the means around their 10% and 90% points. Its count includes its share of the bonds, so a formally empty shell has one too.", "Energies are from the Fermi level, and states are counted down to −12 eV, or −17 for Nb 4d. A shell may have gaps between its marks, so its centre is a mean and needn't be a level. Weight in a distant band can pull a mark far out, and the centre too.", "Densities of states are of both spins, and are converged to about 5%, except beside narrow peaks and in dips. Those at the Fermi level are averaged over about 0.1 eV, so beside a steep edge they take in its tail.", "The rest of the states lies in shells that aren't named, such as most elements' outer s, or in no orbital, as between the atoms. Most metals' empty p shells aren't projected on, so their neighbours' counts and shares take in part of that weight.", "These states are calculated without spin–orbit coupling, which would split Ir 5d."], "caution": "The crystal's structure or ground state is in some doubt; see the notes after the results.", "structure": {"cell": {"a": 4.603, "b": 13.726, "c": 3.271}, "sites": [["Nb", "2a", 0, 0, 0], ["Nb", "4i", 0, 0.3357, 0], ["Nb", "4j", 0, 0.1643, 0.5], ["Ir", "2c", 0.5, 0, 0.5]], "relaxed_in": "r²SCAN", "starting_structure": "a calculated one from the Alexandria database"}, "values": {"filled_shells": {"Nb 4d": {"electrons_per_atom": 4.2, "centre_eV": -2.05, "lower_mark_eV": -4.2, "upper_mark_eV": -0.5}, "Ir 5d": {"electrons_per_atom": 7.8, "centre_eV": -3.61, "lower_mark_eV": -4.7, "upper_mark_eV": -1.5}}, "states_at_the_fermi_level_per_eV_per_atom": 0.71, "mean_states_per_eV_per_atom_in_ranges_from_the_fermi_level": {"−1.5 to 0 eV": 1.11, "−0.3 to 0 eV": 0.75, "0 to 0.3 eV": 0.68, "0 to 1.5 eV": 0.81}, "shares_at_the_fermi_level_percent": {"Nb 4d": 74, "Ir 5d": 11, "the rest": 15}, "states_at_the_fermi_level_per_eV_per_atom_of_its_element": {"Nb 4d": 0.63, "Ir 5d": 0.47}}, "ground_state": {"method": "r²SCAN", "program": "our DFT code", "energy_above_hull_meV_per_atom": 55, "magnetic_order": "none"}, "notes_on_the_results": {"notes": ["Within 1.5 eV of the Fermi level the density of states, per eV and atom and averaged over about 0.1 eV, is highest (1.33) at −0.70 eV. Within 1.5 eV of the Fermi level it is lowest (0.55) at +0.45 eV.", "The remaining notes are on the crystal's structure and ground state.", "Another structure of this formula, one from Alexandria in space group Cmmm too but with its atoms arranged differently, lies 28 meV per atom below the crystal."]}, "run_times": {"this_property": ["Our DFT code, r²SCAN single point with density of states (6 atoms, 704 k-points, 4,500-point k-mesh for the density of states): 34 s on 16 vCPUs (Intel Xeon)."]}}